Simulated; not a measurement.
{"formula": "TiSe2", "space_group": "P-3m1", "property": "dilute substitutional solute", "of": {"solute": "Al"}, "method": {"name": "r²SCAN+rVV10 supercell, relaxed in a fixed cell and corrected for its strain", "program": "dft", "known_error": "In pure non-magnetic metals, plain r²SCAN missed 22 measured heats of solution by 0.13 eV on average and up to 0.5, 32 changes of volume by 0.6 Å³ and up to 3.8, with transition metals' the worst, and 18 bindings with a vacancy by 0.07 eV and up to 0.2, and all three heats at saturation were 0.3 to 0.7 eV too high; no compound was checked."}, "notes": ["One atom of Al took the place of one of Ti or Se in a supercell of 54 atoms that repeats every 10.6 Å, and the atoms were relaxed in the fixed cell. Each of two unlike sites was calculated."], "caution": "The crystal's structure or ground state is in some doubt; see the notes after the results.", "values": {"replaces": "Ti", "heat_of_solution_from_its_element_eV": -1.97, "chemical_potential_of_the_replaced_atom_for_that_heat_from_its_element_eV": -3.91, "heat_of_solution_at_saturation_eV": 0.5, "change_of_volume_Å3_per_solute_atom": 0.9}, "structure": {"cell": {"a": 3.543, "c": 6.083}, "sites": [["Ti", "1a", 0, 0, 0], ["Se", "2d", "1/3", "2/3", 0.2501]], "relaxed_in": "r²SCAN+rVV10", "starting_structure": "a measured one from the Crystallography Open Database"}, "ground_state": {"method": "r²SCAN+rVV10", "program": "dft", "energy_above_hull_meV_per_atom": 0, "magnetic_order": "none"}, "notes_on_the_results": {"notes": ["Its heat of solution on Ti is −1.97 eV, counted from fcc Al (space group Fm-3m), so dissolving it gives off heat. That is for the growth of the host that favours the solute most, with a chemical potential, counted from the element at 0 K, of −3.91 eV for Ti, in equilibrium with elemental Se. The heat would be 1.16 eV on Se, in the growth that favours each. So those differences needn't be site preferences. The Al prefers the site of Ti to that of Se by 4.00 eV where the host is grown poorest in Ti, and the site of Ti to that of Se by 1.40 eV where it is poorest in Se. At saturation the heat on Ti is 0.50 eV, with chemical potentials, counted from the elements at 0 K, of −2.48 eV for Al and −3.91 eV for Ti, in equilibrium with elemental Se and solid Al₂Se₃ from the Materials Project. The higher the heat at saturation, the less dissolves.", "With the Al on Ti, relaxing moves the nearest atoms: 6 Se by 0.01 Å inwards. The Al stays on the site, and as nearest neighbours has 6 Se at 2.54 Å. By the cell's stress and the host's bulk modulus, each atom of Al would swell the crystal by 0.9 Å³, or 4% of a mean atom's volume. This state has no moments, and no run started with one on the solute.", "On Se the Al would change the volume by −1.7 Å³, ends 1.23 Å off the site, and has 3 Se at 2.64 Å.", "No site between the atoms was calculated. Each cell was relaxed again after the Al had been pushed 0.3 Å off its place, so that no symmetry could hold it. That gained no more than 0.02 eV. A lower form may still have been missed. Zero-point motion and the entropy of vibrations are left out.", "The remaining notes are on the crystal's structure and ground state.", "Only estimates put some other structures of this formula higher, so one may still be lower. They rest on stored DFT results in the DFT code's r²SCAN, shifted by a fit to the scale of the DFT code's r²SCAN+rVV10. Only the shift depends on structures that a learned potential relaxed."]}, "run_times": {"this_property": ["Choice of a supercell: 3 s on 16 vCPUs (AMD EPYC).", "r²SCAN+rVV10 single point, 7 runs: from 16 s (3 atoms, 2,592 k-points) to 4.2 min (54 atoms, 144 k-points, spin-polarised) on 16 vCPUs (AMD EPYC), summing to 8.4 min.", "r²SCAN+rVV10 relaxation in a fixed cell, 7 runs (54 atoms, 18 k-points): from 27 s (3 steps) to 4.3 min (spin-polarised, 7 steps) on 16 vCPUs (AMD EPYC), summing to 12 min.", "Together these used 5.5 vCPU-hours.", "Its runs, timed or not, include those on the perfect crystal, but not any shared ones behind its elements' energies and its competing phases."]}}